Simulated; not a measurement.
{"formula": "SrCaAl2Si2N6", "space_group": "P1", "property": "large polarons", "method": {"name": "r²SCAN, by Fröhlich's model and Feynman's solution of it, from the band masses, the Born charges and the vibrations at Γ", "program": "dft", "known_error": "In our tests on six simple semiconductors and halides, the electrons' coupling lay within 20% of the value that follows from measurements in five (listed by Devreese, arXiv:cond-mat/0004497) and was half of it in CuCl (whose measured phonon we took from memory), and holes, edges of d or f bands and compounds of Pb, Bi or Po weren't tested."}, "notes": ["Masses are in electron masses, at the polar phonons' energy from each band edge, and α is the Fröhlich coupling. The model leaves out short-range forces, which can trap a carrier whatever its α.", "The remaining notes are on the crystal's structure and ground state.", "The gap in r²SCAN is typically 20 to 30% too narrow, by our tests."], "caution": "Some of these results are doubtful; see the notes after them.", "structure": {"cell": {"a": 5.109, "b": 5.681, "c": 5.717, "alpha": 119.87, "beta": 90.1, "gamma": 90.16}, "sites": [["Sr", "1a", 0, 0, 0], ["Ca", "1a", 0.4976, 0.6258, 0.6131], ["Al", "1a", 0.0228, 0.3047, 0.6474], ["Al", "1a", 0.525, 0.3474, 0.9887], ["Si", "1a", 0.0177, 0.6563, 0.2974], ["Si", "1a", 0.5205, 0.994, 0.3427], ["N", "1a", 0.3559, 0.683, 0.2365], ["N", "1a", 0.3806, 0.23, 0.6487], ["N", "1a", 0.4995, 0.084, 0.0949], ["N", "1a", 0.8534, 0.9676, 0.419], ["N", "1a", 0.8781, 0.4379, 0.9872], ["N", "1a", 0.991, 0.5526, 0.5306]], "relaxed_in": "r²SCAN", "starting_structure": "a calculated one from the Materials Project"}, "values": {"electron_frohlich_coupling": 2.9, "electron_polaron_binding_meV": 221, "electron_polaron_mass_m_e": 4.0, "hole_frohlich_coupling": 2.62, "hole_polaron_binding_meV": 195, "hole_polaron_mass_m_e": 2.8, "mean_longitudinal_polar_phonon_meV": 72}, "ground_state": {"method": "r²SCAN", "program": "dft", "energy_above_hull_meV_per_atom": 12, "magnetic_order": "none"}, "notes_on_the_results": {"notes": ["ε∞ is 4.48 and ε₀ is 12.1, and 1/ε∞ − 1/ε₀, as a mean over directions, is 0.140. The longitudinal polar modes that screen most lie between 26 and 126 meV. One mean stands for them only roughly.", "Electrons, at Γ: the conductivity mass is 1.9, and α uses ⟨√m⟩² = 2.1. Summed over the polar modes, α is 2.90, and with a mean phonon of 73 meV the length √(ħ/2mω) is 4.9 Å. The polaron is bound by 221 meV, and its mass is 4.0. With the band's anisotropy, the coupling is taken to add to the polaron's mass as α = 3.42 would in a round band. By direction and band, the masses run from about 1.0 to 5.7 or more, so one mass stands for them only roughly. So heavy a carrier, with so short a length, may really be a small polaron, which this model doesn't describe.", "Holes, at Γ: the conductivity mass is 1.4, and α uses ⟨√m⟩² = 1.7. Summed over the polar modes, α is 2.62, and with a mean phonon of 72 meV the length √(ħ/2mω) is 5.7 Å. That is only a few atomic spacings, so the model's values are rough, and the carrier may well trap itself and hop. The polaron is bound by 195 meV, and its mass is 2.8. With the band's anisotropy, the coupling is taken to add to the polaron's mass as α = 3.30 would in a round band. By direction and band, the masses run from about 0.62 to 4.8 or more, so one mass stands for them only roughly."]}, "run_times": {"this_property": ["r²SCAN DFPT Γ-point phonons, permittivity and Born charges with their ground state (12 atoms, 64 k-points, further k-points of its own for the field's response): 43 s on 16 vCPUs (AMD EPYC).", "r²SCAN single point with band energies (12 atoms, 64 k-points, bands at 189 k-points): 10 s on 16 vCPUs (AMD EPYC).", "Together these used 14 vCPU-minutes."]}}